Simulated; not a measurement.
{"material": "amorphous SiO₂/largely crystalline HfO₂ with an oxide layer of 75% Ag and 25% C", "family": "dipole layers between amorphous silica and largely crystalline hafnia", "design": {"dopant": "C", "codopant": "Ag", "share": 75}, "added_cations_1e14_per_cm2": {"Ag": 5.44, "C": 1.81}, "method": "Learned potentials made this structure. NEP89 quenched the two films, and PET-MAD relaxed them, and then, with every mass set to 25 u, melted the middle of the stack at 5000 K, held it at 3200 K for 4.5 ps, cooled it to 1400 K in 9 ps and then to 100 K, and relaxed it. r²SCAN at 500 eV (PAW, Γ point, dipole correction) then relaxed it for up to 12 steps, towards 0.12 eV/Å. Atoms tagged 0 stayed where the potentials put them, and those tagged 2 moved as one body. The undoped stacks' and crystalline oxides' values were calculated beforehand in the DFT code, with the same PAW files. A threshold shift is the vacuum step of a blank, which is the same stack with a layer of HfO₂, less this stack's. In trials with C alone, no chain of bonds joined the silica to the hafnia in 12 of 16 cells. The shift of such a cell is that of two separate faces with the oxide between them, and not of a bonded gate stack. About half of the carbon was free CO₂.", "check_against_measurements": "This method missed its check: for six elements, differences between mean shifts were 0.32 V off, where 0.25 was allowed and predicting no change gives 0.44. That supports a large change's direction, and not its size. The other quantities are unchecked. No measured shift was compared for Ag. No measured shift was compared for C.", "limits": "There is no silicon channel, gate metal or fixed charge, and the layer was put at the interface by hand. The potentials have no explicit long-range electrostatics. PET-MAD's energies favour large dipoles more than r²SCAN's do, so it probably exaggerates differences between layers. The slab's free faces can set its gap. The melt's height is fixed by an assumed volume for each oxide, which the added thickness mostly repeats.", "note": "This is one small glass. Its step scatters from glass to glass by 0.6 to 1.2 V, depending on the layer, so only the mean of many is a prediction. A state's shares are as the DFT code divides it among the atoms, and another division would give other shares.", "zero_of_the_shifts": "The blank only adds HfO₂ to HfO₂, which should shift nothing, yet its vacuum step lies 0.26 ± 0.05 V from that of the stack with no layer, for an unknown cause. So the zero of these shifts is unsure by about that much, and those from the blank were mostly more negative than the measured ones.", "threshold_shift_of_all_cells_V": {"mean": -0.906, "standard_error": 0.093, "cells": 125, "mean_from_the_stack_with_no_layer": -0.631}, "r2SCAN": {"vacuum_step_hafnia_less_silica_eV": -0.362, "slab_gap_eV": 2.372, "highest_filled_state_shares": {"O": 0.43, "Si": 0.0, "Hf": 0.03, "Ag": 0.54, "C": 0.0}, "lowest_empty_state_shares": {"O": 0.45, "Si": 0.02, "Hf": 0.09, "Ag": 0.43, "C": 0.01}, "threshold_shift_V": -1.026, "largest_force_left_eV_per_angstrom": 0.244, "dopants": {"Ag": {"effective_coordination_number": 3.22, "oxygen_bond_angstrom": 2.292, "share_of_its_oxygens_on_Si": 0.12, "share_of_its_oxygens_on_Hf": 0.81}, "C": {"effective_coordination_number": 2.43, "oxygen_bond_angstrom": 1.219, "share_of_its_oxygens_on_Si": 0.0, "share_of_its_oxygens_on_Hf": 0.4}}, "Si_O_Si_bridges": 47, "oxygens_on_one_Si": 2, "O_O_bonds": 0}, "structure_from_the_learned_potentials": {"cell_angstrom": [10.5, 10.5, 29.0], "elements": "O O O Si O O Si Si O O O O O O Si O O Si Si O O O Si O O Si Si Si Si O O O Si Si O O O O O O O O O Si O Si O O O O O O Si Si Si O Si O Si O Si O O Si O Si Si O O O O O O O Hf O O O Hf O O O Hf O O O O Hf Hf Hf O Hf Hf Hf O Hf Hf O Hf O Hf Hf O O O Hf Hf O O O O O Hf O O O Hf O O O Hf Hf O Hf O Hf Hf O O O O O O O O O Hf O O O O O O O O O Ag O Ag Ag O Ag Ag C C Ag O O O", "tags": "001010111011001110000110000011110101011110001100110011000111111100001100212122211211121222112121112111212212211112122212222121111112221122221212111111111111111", "positions_angstrom": [[1.993, 1.491, 8.912], [4.124, 2.274, 7.516], [2.671, 8.81, 12.204], [9.264, 4.665, 5.991], [8.838, 9.117, 10.297], [5.684, 2.677, 5.484], [4.66, 9.025, 9.268], [3.852, 4.192, 11.092], [7.813, 0.941, 10.257], [8.797, 4.752, 7.546], [8.428, 7.634, 12.573], [0.887, 5.722, 9.73], [2.145, 7.383, 7.976], [10.11, 0.345, 8.668], [5.852, 6.153, 9.716], [0.03, 9.122, 12.406], [3.606, 3.305, 9.794], [0.971, 0.713, 7.905], [4.201, 2.12, 5.91], [4.209, 0.537, 5.548], [8.827, 8.846, 6.001], [4.551, 3.302, 12.239], [8.643, 10.395, 9.291], [0.707, 1.694, 6.622], [6.186, 9.282, 5.98], [2.077, 8.446, 6.743], [9.853, 7.606, 6.311], [4.667, 9.713, 6.368], [4.659, 1.812, 12.928], [5.244, 9.406, 10.813], [10.443, 4.232, 11.702], [6.61, 4.948, 8.885], [0.854, 7.152, 8.94], [8.897, 3.816, 11.503], [7.365, 2.613, 7.615], [4.673, 5.485, 10.614], [4.688, 10.034, 7.957], [3.155, 9.462, 9.82], [0.997, 6.687, 12.227], [0.9, 8.23, 10.148], [3.724, 0.708, 12.126], [10.065, 7.369, 7.937], [2.804, 2.816, 5.337], [7.881, 3.848, 8.532], [6.19, 1.372, 12.563], [7.643, 1.139, 11.89], [1.689, 9.894, 7.348], [1.978, 3.761, 7.614], [8.573, 2.425, 12.243], [6.845, 6.805, 10.802], [3.549, 8.567, 6.068], [7.71, 10.076, 8.004], [3.691, 9.788, 11.344], [1.045, 5.336, 11.315], [2.926, 2.761, 8.482], [8.186, 3.61, 5.318], [1.425, 3.113, 6.228], [5.188, 7.482, 8.939], [8.959, 9.016, 11.92], [8.242, 10.302, 12.575], [7.325, 6.445, 12.307], [8.037, 4.984, 12.184], [4.196, 1.956, 14.482], [1.216, 8.227, 11.741], [9.304, 6.249, 5.574], [7.235, 2.443, 5.992], [7.643, 9.903, 6.394], [7.726, 0.898, 5.702], [8.621, 3.567, 9.917], [2.452, 4.676, 11.692], [0.268, 4.088, 5.658], [0.856, 7.983, 5.759], [8.437, 4.86, 23.629], [9.591, 8.323, 19.962], [1.893, 3.107, 23.253], [10.131, 4.779, 15.853], [8.435, 1.36, 23.625], [0.422, 10.108, 21.868], [9.808, 8.357, 22.155], [4.231, 1.44, 20.053], [7.811, 9.818, 15.442], [0.42, 3.109, 21.866], [5.59, 8.282, 18.29], [1.578, 1.411, 16.284], [9.546, 4.866, 20.024], [3.145, 10.115, 21.67], [4.336, 6.614, 18.076], [1.894, 10.108, 23.256], [1.894, 6.606, 23.249], [7.145, 6.607, 23.257], [7.194, 9.768, 17.62], [3.001, 3.122, 19.496], [4.56, 8.36, 22.152], [3.201, 10.177, 19.593], [3.188, 8.36, 23.622], [8.391, 10.169, 19.506], [8.177, 6.629, 19.554], [9.648, 1.353, 19.978], [7.141, 3.107, 23.254], [1.649, 3.36, 17.848], [8.112, 3.026, 19.493], [0.337, 4.857, 18.475], [0.745, 1.359, 23.682], [4.328, 8.343, 20.028], [3.188, 4.857, 23.62], [9.808, 1.358, 22.154], [0.395, 1.512, 17.991], [5.997, 8.362, 23.682], [5.67, 3.107, 21.864], [4.305, 9.902, 17.934], [9.975, 10.147, 18.006], [7.021, 4.902, 19.884], [3.069, 2.806, 16.05], [3.146, 6.609, 21.666], [4.169, 3.336, 17.714], [5.672, 6.61, 21.867], [4.555, 1.357, 22.154], [0.747, 4.861, 23.679], [7.174, 1.237, 19.549], [8.396, 10.108, 21.671], [7.143, 10.108, 23.254], [9.806, 4.858, 22.154], [8.438, 8.358, 23.627], [5.679, 4.862, 18.385], [0.747, 8.355, 23.68], [2.933, 6.619, 19.528], [0.319, 8.182, 18.115], [9.624, 3.105, 18.052], [1.865, 1.218, 19.279], [0.97, 8.32, 16.199], [6.835, 6.521, 17.851], [8.394, 6.608, 21.671], [0.422, 6.607, 21.86], [5.996, 4.858, 23.679], [2.804, 4.503, 15.203], [1.558, 6.446, 18.036], [4.559, 4.858, 22.15], [5.994, 1.357, 23.68], [3.141, 3.104, 21.667], [3.187, 1.36, 23.63], [4.312, 4.786, 19.959], [8.392, 3.112, 21.67], [1.878, 8.567, 19.353], [5.674, 10.109, 21.861], [6.871, 3.371, 17.88], [7.053, 8.386, 19.692], [4.498, 5.363, 14.222], [9.553, 6.551, 18.043], [5.606, 1.374, 17.819], [2.598, 9.816, 16.424], [6.02, 8.665, 16.164], [6.841, 6.446, 15.597], [1.982, 6.487, 15.538], [7.054, 9.437, 16.333], [9.616, 3.798, 15.48], [9.823, 9.051, 15.024], [9.126, 2.83, 15.101], [6.254, 6.379, 13.494], [1.792, 4.814, 19.912]]}, "structure_after_r2SCAN": {"cell_angstrom": [10.5, 10.5, 29.0], "elements": "O O O Si O O Si Si O O O O O O Si O O Si Si O O O Si O O Si Si Si Si O O O Si Si O O O O O O O O O Si O Si O O O O O O Si Si Si O Si O Si O Si O O Si O Si Si O O O O O O O Hf O O O Hf O O O Hf O O O O Hf Hf Hf O Hf Hf Hf O Hf Hf O Hf O Hf Hf O O O Hf Hf O O O O O Hf O O O Hf O O O Hf Hf O Hf O Hf Hf O O O O O O O O O Hf O O O O O O O O O Ag O Ag Ag O Ag Ag C C Ag O O O", "tags": "001010111011001110000110000011110101011110001100110011000111111100001100212122211211121222112121112111212212211112122212222121111112221122221212111111111111111", "positions_angstrom": [[1.993, 1.491, 8.912], [4.124, 2.274, 7.516], [2.759, 8.811, 12.182], [9.264, 4.665, 5.991], [8.909, 9.096, 10.235], [5.684, 2.677, 5.484], [4.689, 8.997, 9.236], [3.901, 4.237, 11.044], [7.882, 0.957, 10.187], [8.797, 4.752, 7.546], [8.642, 7.56, 12.405], [0.883, 5.727, 9.729], [2.145, 7.383, 7.976], [10.11, 0.345, 8.668], [5.889, 6.157, 9.646], [0.139, 9.195, 12.348], [3.633, 3.373, 9.738], [0.971, 0.713, 7.905], [4.201, 2.12, 5.91], [4.209, 0.537, 5.548], [8.827, 8.846, 6.001], [4.65, 3.307, 12.11], [8.669, 10.375, 9.264], [0.707, 1.694, 6.622], [6.186, 9.282, 5.98], [2.077, 8.446, 6.743], [9.853, 7.606, 6.311], [4.667, 9.713, 6.368], [4.792, 1.812, 12.753], [5.295, 9.363, 10.763], [10.467, 4.277, 11.724], [6.589, 4.907, 8.84], [0.854, 7.152, 8.94], [8.944, 3.808, 11.479], [7.365, 2.613, 7.615], [4.724, 5.546, 10.604], [4.688, 10.034, 7.957], [3.188, 9.43, 9.791], [1.078, 6.71, 12.216], [0.951, 8.233, 10.136], [3.794, 0.726, 12.004], [10.065, 7.369, 7.937], [2.804, 2.816, 5.337], [7.881, 3.848, 8.532], [6.285, 1.356, 12.374], [7.756, 1.118, 11.811], [1.689, 9.894, 7.348], [1.978, 3.761, 7.614], [8.685, 2.393, 12.191], [6.982, 6.811, 10.624], [3.549, 8.567, 6.068], [7.71, 10.076, 8.004], [3.757, 9.776, 11.296], [1.084, 5.354, 11.313], [2.926, 2.761, 8.482], [8.186, 3.61, 5.318], [1.425, 3.113, 6.228], [5.206, 7.47, 8.861], [9.081, 9.008, 11.855], [8.296, 10.258, 12.469], [7.456, 6.477, 12.133], [8.013, 4.947, 12.119], [4.484, 1.919, 14.322], [1.296, 8.245, 11.722], [9.304, 6.249, 5.574], [7.235, 2.443, 5.992], [7.643, 9.903, 6.394], [7.726, 0.898, 5.702], [8.661, 3.582, 9.893], [2.493, 4.681, 11.649], [0.268, 4.088, 5.658], [0.856, 7.983, 5.759], [9.22, 5.061, 23.14], [10.351, 8.509, 19.484], [2.676, 3.308, 22.764], [10.539, 4.973, 15.322], [9.218, 1.562, 23.136], [1.204, 10.309, 21.379], [10.591, 8.558, 21.666], [4.991, 1.649, 19.558], [8.516, 10.351, 15.094], [1.202, 3.31, 21.377], [6.349, 8.483, 17.814], [1.972, 1.579, 15.818], [10.3, 5.102, 19.558], [3.927, 10.316, 21.181], [5.072, 6.822, 17.576], [2.677, 10.309, 22.767], [2.677, 6.808, 22.76], [7.927, 6.809, 22.768], [7.972, 9.878, 17.222], [3.744, 3.308, 19.046], [5.343, 8.561, 21.663], [3.969, 10.382, 19.102], [3.971, 8.561, 23.133], [9.102, 10.331, 19.048], [8.934, 6.829, 19.08], [10.397, 1.564, 19.508], [7.924, 3.308, 22.765], [2.287, 3.497, 17.461], [8.804, 3.224, 19.02], [1.057, 5.079, 18.019], [1.528, 1.56, 23.193], [5.098, 8.546, 19.532], [3.971, 5.058, 23.131], [10.59, 1.559, 21.665], [1.011, 1.703, 17.633], [6.78, 8.563, 23.193], [6.453, 3.308, 21.375], [5.072, 10.109, 17.438], [10.657, 10.33, 17.576], [7.768, 5.097, 19.382], [3.449, 3.02, 15.73], [3.929, 6.811, 21.177], [4.789, 3.587, 17.227], [6.455, 6.811, 21.378], [5.338, 1.558, 21.665], [1.53, 5.062, 23.19], [7.924, 1.423, 19.076], [9.178, 10.309, 21.182], [7.926, 10.309, 22.765], [10.589, 5.06, 21.666], [9.221, 8.559, 23.138], [6.393, 5.054, 17.904], [1.53, 8.556, 23.191], [3.68, 6.836, 19.028], [1.067, 8.392, 17.626], [10.288, 3.344, 17.599], [2.626, 1.383, 18.766], [1.655, 8.717, 15.742], [7.57, 6.726, 17.388], [9.177, 6.809, 21.182], [1.205, 6.808, 21.371], [6.779, 5.059, 23.19], [3.046, 4.637, 14.809], [2.293, 6.65, 17.542], [5.342, 5.059, 21.661], [6.777, 1.558, 23.191], [3.924, 3.305, 21.178], [3.97, 1.561, 23.141], [5.071, 4.978, 19.481], [9.175, 3.313, 21.181], [2.647, 8.775, 18.846], [6.457, 10.31, 21.372], [7.534, 3.534, 17.405], [7.788, 8.56, 19.261], [4.726, 5.564, 14.019], [10.292, 6.76, 17.549], [6.324, 1.58, 17.196], [3.444, 10.102, 15.818], [6.816, 8.965, 15.641], [7.228, 6.596, 15.249], [2.372, 6.771, 14.997], [7.809, 9.761, 15.899], [10.065, 3.934, 15.067], [10.788, 10.336, 14.834], [9.597, 2.921, 14.771], [6.366, 6.602, 13.284], [2.549, 5.036, 19.418]]}, "run_times": ["melt and quench of 2 cells with the learned potential PET-MAD, 64 runs (159 atoms): 2,135 to 7,452 s each on 4 vCPUs (AMD EPYC, Intel Xeon).", "r²SCAN relaxation, 126 runs (159 atoms): 114 to 886 s each on 16 vCPUs (AMD EPYC, Intel Xeon).", "HSE06 single point, 4 runs (159 atoms): 567 to 666 s each on 16 vCPUs (AMD EPYC, Intel Xeon)."]}